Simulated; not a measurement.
{"formula": "BaMo4O8(PO4)2", "space_group": "I-42m", "property": "point defect", "of": {"defect": "La on Ba's site"}, "method": {"name": "HSE06 supercell at one k-point, with the atoms held where r²SCAN left them after a search in PBEsol, and corrected for its size", "program": "VASP 6.6.1, with our DFT code for the band gap and the permittivities, and pydefect 0.10.1 for the correction"}, "notes": ["Charges from +1 to −3 were calculated, in a supercell of 92 atoms whose images lie 10.6 Å apart. There, at one mean-value k-point, away from Γ, VASP relaxed 20 defect structures with PBEsol, and then, with r²SCAN, the best at each charge that the defect held. A relaxation stops, often at its first step in the second functional, once it is predicted to gain under 4 meV more in the first or 8 meV in the second, and that gain is counted. One that runs out of steps may have up to 50 meV left. The size correction (after Kumagai and Oba) uses a static permittivity of 7.6 to 9.0 by axis.", "The remaining notes are on the crystal's structure and ground state.", "The gap in r²SCAN is typically 20 to 30% too narrow, by our tests."], "caution": "Some of these results are doubtful; see the notes after them.", "structure": {"cell": {"a": 7.475, "c": 11.254}, "sites": [["Ba", "2a", 0, 0, 0], ["Mo", "8i", 0.1219, 0.1219, 0.3697], ["P", "4c", 0, 0.5, 0], ["O", "8i", 0.1291, 0.1291, 0.5865], ["O", "8i", 0.1411, 0.1411, 0.2211], ["O", "16j", 0.1144, 0.3744, 0.9222]], "relaxed_in": "r²SCAN", "starting_structure": "a measured one from the Crystallography Open Database"}, "values": {"stable_charges": null, "transition_levels": null}, "ground_state": {"method": "r²SCAN", "program": "our DFT code", "energy_above_hull_meV_per_atom": 0, "magnetic_order": "none"}, "notes_on_the_results": {"notes": ["VASP then ran HSE06 on three of the defect's structures and on the perfect cell, with the atoms held. Those are the states that were stable in r²SCAN or might become so, with any other spin that lay lowest in PBEsol but that neither of the two could hold, and the hybrid hasn't tested any other charge. The valence-band top is the perfect cell's highest level, moved by r²SCAN's step from its k-point to the true top, and the gap of 3.2 eV is HSE06's by our DFT code.", "Its levels in HSE06 aren't settled, since not every run finished soundly.", "Counting from the valence-band top, the study from r²SCAN's energies, in the same gap, has (+1/0) at 1.49 eV. That study's energy at a charge of 0 isn't plain r²SCAN's, whose self-interaction tends to spread a carrier. The trapped electron's energy is taken from its orbital, as calculated in the same structure without that carrier. Not all of that study's levels are settled.", "These further numbers aren't settled. By HSE06's own states, at +1 and −1, (+1/−1) lies 0.67 eV below the conduction-band bottom."], "on_the_method": {"known_error": "Twenty donors' levels were 0.13 eV from measured ones on average, but the eight deeper than 0.1 eV were 0.3 off and the worst 1.2."}}, "run_times": {"this_property": ["Our DFT code, r²SCAN single point (23 atoms, 3×3×3 k-mesh): 10 s on 4 vCPUs (AMD EPYC).", "Our DFT code, HSE06 single point with band energies (23 atoms, 3×3×3 k-mesh, bands at 5 k-points): 2.1 min on 16 vCPUs (AMD EPYC).", "Our DFT code, r²SCAN single point with band energies (23 atoms, 75 k-points, bands at 4 k-points): 17 s on 4 vCPUs (AMD EPYC).", "Our DFT code, r²SCAN DFPT Γ-point phonons, permittivity and Born charges with their ground state (23 atoms, 75 k-points, further k-points of its own for the field's response): 71 s on 16 vCPUs (AMD EPYC).", "pydefect, finite-size charge corrections, 34 runs: 2 to 4 s each on 4 vCPUs (AMD EPYC), summing to 1.7 min.", "Its runs, timed or not, include those on the perfect crystal, and the semilocal search for the defect's structures."]}}